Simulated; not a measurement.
{"formula": "BaPd2SnSe4", "space_group": "I-42m", "property": "band gap", "method": {"name": "HSE06, without phonons or spin–orbit coupling, but for the values that name the coupling", "program": "dft", "known_error": "In our tests HSE06 closed several narrow gaps, of up to 0.3 eV, and an optical one of 0.75 eV. A zero can also be false where the real crystal has a lower symmetry."}, "notes": ["The calculation keeps the crystal's symmetry, so it could miss a gap that needs orbitals or charges to order, or atoms to pair."], "values": {"band_gap_eV": 0.0, "band_gap_with_spin_orbit_eV": 0.0}, "structure": {"cell": {"a": 6.985, "c": 8.361}, "sites": [["Ba", "2a", 0, 0, 0], ["Pd", "4d", 0, 0.5, 0.25], ["Sn", "2b", 0, 0, 0.5], ["Se", "8i", 0.2075, 0.2075, 0.3093]], "relaxed_in": "r²SCAN+rVV10", "starting_structure": "a calculated one from the Alexandria database"}, "ground_state": {"method": "r²SCAN+rVV10", "program": "dft", "energy_above_hull_meV_per_atom": 113, "band_gap_eV": 0.0, "band_gap_with_spin_orbit_eV": 0.0, "magnetic_order": "none"}, "notes_on_the_results": {"notes": ["The valence and conduction bands overlap, by at least 0.55 eV.", "When HSE06 is made self-consistent with spin–orbit coupling, any gap is still under 0.05 eV."]}, "run_times": {"this_property": ["HSE06 single point with band energies (8 atoms, 5×5×5 k-mesh, bands at 7 k-points): 88 s on 16 vCPUs (Intel Xeon).", "HSE06 single point (8 atoms, 5×5×5 k-mesh): 30 s on 16 vCPUs (Intel Xeon).", "HSE06+SOC single point with band energies (8 atoms, 5×5×5 k-mesh, bands at 2 k-points): 8.5 min on 32 vCPUs (Intel Xeon).", "Together these used 5.0 vCPU-hours."]}}